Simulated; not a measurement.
{"series": "Wet etching by H₂O₂, as an oxidant, with 3 further water molecules: Ge–GeH₃, with F or GeH₃ on the centre", "what_changes": "the number of GeH₃ groups on the centre", "about": "These values are gathered from the members' own records, and the series may have further members that aren't given here. A pair of members is compared in the methods that have both. The methods disagree on it if two put it in opposite orders, each by more than any stated margin, and it's otherwise too close to tell if one is within that margin. Signs are counted likewise. A percentage is null where the mean size is within the margin. Agreement between methods doesn't show that they're right.", "quantities": [{"quantity": "the free-energy barrier at 25 °C, in kJ/mol, as the largest rise from the separate reactants, their complex or an intermediate", "methods_and_checks": ["Each cluster is a free molecule, whose name gives the bond that breaks after a dash, or as atoms 1 and 2 of its SMILES, and one step's rate isn't a film's etch rate. The functionals' values are def2-TZVPD single points by PySCF 2.15.1, in SMD water unless another continuum is named, on B3LYP-D4's structures, which a learned potential proposed, and with B3LYP-D4's vibrations. Any CCSD(T) is Psi4 1.11's DLPNO, with MP2's correction to the basis limit and ωB97M-V's solvation. The separate reactants are the cluster alone, and the etchant with its waters, each at 1 mol/L but for water, which is pure. Every method's barrier is along the path whose top is the lowest found by ωB97M-V, though it may start from a minimum beside that path, and every method's highest free energy is on that same path, which needn't be the lowest by the other methods. These calculations missed their check against measurements. ωB97M-V's barriers are 13 kJ/mol (17%) off on average for molecules in water, and order 49 of 53 clearly different pairs rightly, but its differences are about as far off as the measured ones are large. Against films' etch rates it's 27 kJ/mol (30%) off for Si, Ge and their compounds, and 44 (54%) too low for metals' oxides. It orders only 24 of 35 clear pairs of films rightly, and wrongly makes nitride faster than silica in dilute HF, and Ge slower than Si in H₂O₂.", "In our oxidations by peroxides, ωB97M-V is on average 14 kJ/mol (about 12% of the barrier) above CCSD(T) at 100 highest saddles whose O–O is over 1.7 Å, by up to 49, but on average level with it at 292 shorter ones. So a barrier with a long O–O is probably too high, and its choice between two mechanisms with unlike O–O lengths is unreliable.", "The products' complex is the lowest oxidised form that was found, which may lie further steps beyond the last saddle."], "members": [{"member": "GeF₃–GeH₃", "note": "Oxidation in several steps. Its record lists a doubt.", "ωB97M-V": 88.1, "PBE0-D3(BJ)": 82.8, "r²SCAN-D4": 57.4, "LC-ωPBE-D3(BJ)": 120.6, "ωB97M-V in C-PCM": 82.6}, {"member": "Ge(GeH₃)F₂–GeH₃", "note": "Oxidation in several steps.", "ωB97M-V": 118.7, "PBE0-D3(BJ)": 106.3, "r²SCAN-D4": 69.1, "LC-ωPBE-D3(BJ)": 140.5, "ωB97M-V in C-PCM": 121.9}, {"member": "Ge(GeH₃)₂F–GeH₃", "note": "Oxidation in several steps.", "ωB97M-V": 133.7, "PBE0-D3(BJ)": 123.4, "r²SCAN-D4": 88.5, "LC-ωPBE-D3(BJ)": 155.9, "ωB97M-V in C-PCM": 137.1}, {"member": "Ge(GeH₃)₃–GeH₃", "note": "Oxidation in one step. Its record lists a doubt.", "ωB97M-V": 174.1, "PBE0-D3(BJ)": 164.4, "LC-ωPBE-D3(BJ)": 196.4, "ωB97M-V in C-PCM": 179.6}]}, {"quantity": "the path's highest free energy above the separate reactants at 25 °C, in kJ/mol", "methods_and_checks": ["Each cluster is a free molecule, whose name gives the bond that breaks after a dash, or as atoms 1 and 2 of its SMILES, and one step's rate isn't a film's etch rate. The functionals' values are def2-TZVPD single points by PySCF 2.15.1, in SMD water unless another continuum is named, on B3LYP-D4's structures, which a learned potential proposed, and with B3LYP-D4's vibrations. Any CCSD(T) is Psi4 1.11's DLPNO, with MP2's correction to the basis limit and ωB97M-V's solvation. The separate reactants are the cluster alone, and the etchant with its waters, each at 1 mol/L but for water, which is pure. Every method's barrier is along the path whose top is the lowest found by ωB97M-V, though it may start from a minimum beside that path, and every method's highest free energy is on that same path, which needn't be the lowest by the other methods. These calculations missed their check against measurements. ωB97M-V's barriers are 13 kJ/mol (17%) off on average for molecules in water, and order 49 of 53 clearly different pairs rightly, but its differences are about as far off as the measured ones are large. Against films' etch rates it's 27 kJ/mol (30%) off for Si, Ge and their compounds, and 44 (54%) too low for metals' oxides. It orders only 24 of 35 clear pairs of films rightly, and wrongly makes nitride faster than silica in dilute HF, and Ge slower than Si in H₂O₂.", "In our oxidations by peroxides, ωB97M-V is on average 14 kJ/mol (about 12% of the barrier) above CCSD(T) at 100 highest saddles whose O–O is over 1.7 Å, by up to 49, but on average level with it at 292 shorter ones. So a barrier with a long O–O is probably too high, and its choice between two mechanisms with unlike O–O lengths is unreliable.", "The products' complex is the lowest oxidised form that was found, which may lie further steps beyond the last saddle."], "members": [{"member": "GeF₃–GeH₃", "ωB97M-V": 88.1, "PBE0-D3(BJ)": 82.8, "r²SCAN-D4": 57.4, "LC-ωPBE-D3(BJ)": 120.6, "ωB97M-V in C-PCM": 82.6}, {"member": "Ge(GeH₃)F₂–GeH₃", "ωB97M-V": 118.7, "PBE0-D3(BJ)": 106.3, "r²SCAN-D4": 69.1, "LC-ωPBE-D3(BJ)": 140.5, "ωB97M-V in C-PCM": 121.9}, {"member": "Ge(GeH₃)₂F–GeH₃", "ωB97M-V": 133.7, "PBE0-D3(BJ)": 123.4, "r²SCAN-D4": 88.5, "LC-ωPBE-D3(BJ)": 155.9, "ωB97M-V in C-PCM": 137.1}, {"member": "Ge(GeH₃)₃–GeH₃", "ωB97M-V": 174.1, "PBE0-D3(BJ)": 164.4, "LC-ωPBE-D3(BJ)": 196.4, "ωB97M-V in C-PCM": 179.6}]}, {"quantity": "the free energy of the whole reaction with the neutral reagent, between separate molecules with no explicit water at 25 °C, in kJ/mol", "methods_and_checks": ["Each cluster is a free molecule, whose name gives the bond that breaks after a dash, or as atoms 1 and 2 of its SMILES, and one step's rate isn't a film's etch rate. The functionals' values are def2-TZVPD single points by PySCF 2.15.1, in SMD water unless another continuum is named, on B3LYP-D4's structures, which a learned potential proposed, and with B3LYP-D4's vibrations. Any CCSD(T) is Psi4 1.11's DLPNO, with MP2's correction to the basis limit and ωB97M-V's solvation. The separate reactants are the cluster alone, and the etchant with its waters, each at 1 mol/L but for water, which is pure.", "Against eight measured equilibria, ωB97M-V's net reactions are 28 kJ/mol (109%) too favourable for the four in which HF replaces a borate's OH, and 6 (47%) off on average for the rest."], "members": [{"member": "GeF₃–GeH₃", "ωB97M-V": -328.0, "PBE0-D3(BJ)": -316.1, "r²SCAN-D4": -327.2, "LC-ωPBE-D3(BJ)": -331.6, "CCSD(T)": -340.9, "ωB97M-V in C-PCM": -334.5}, {"member": "Ge(GeH₃)F₂–GeH₃", "ωB97M-V": -375.6, "PBE0-D3(BJ)": -359.0, "r²SCAN-D4": -369.3, "LC-ωPBE-D3(BJ)": -375.0, "CCSD(T)": -383.1, "ωB97M-V in C-PCM": -371.4}, {"member": "Ge(GeH₃)₂F–GeH₃", "ωB97M-V": -366.3, "PBE0-D3(BJ)": -349.1, "r²SCAN-D4": -360.2, "LC-ωPBE-D3(BJ)": -363.7, "CCSD(T)": -371.9, "ωB97M-V in C-PCM": -361.5}, {"member": "Ge(GeH₃)₃–GeH₃", "ωB97M-V": -328.9, "PBE0-D3(BJ)": -312.3, "r²SCAN-D4": -323.1, "LC-ωPBE-D3(BJ)": -325.6, "ωB97M-V in C-PCM": -322.5}], "agreement": {"margin": 4.0, "all methods": {"on_each_member's_sign": {"agree": 4, "disagree": 0}, "on_each_pair's_order": {"agree": 5, "disagree": 0, "too_close_to_tell": 1}}, "PBE0-D3(BJ) against ωB97M-V": {"on_each_member's_sign": {"agree": 4, "disagree": 0}, "on_each_pair's_order": {"agree": 5, "disagree": 0, "too_close_to_tell": 1}, "mean_difference": 15.6, "mean_absolute_difference_as_percent_of_the_mean_size": 4.5, "mean_absolute_difference_in_changes_between_members_as_percent_of_their_mean_size": 8.8}, "r²SCAN-D4 against ωB97M-V": {"on_each_member's_sign": {"agree": 4, "disagree": 0}, "on_each_pair's_order": {"agree": 5, "disagree": 0, "too_close_to_tell": 1}, "mean_difference": 4.75, "mean_absolute_difference_as_percent_of_the_mean_size": 1.4, "mean_absolute_difference_in_changes_between_members_as_percent_of_their_mean_size": 9.3}, "LC-ωPBE-D3(BJ) against ωB97M-V": {"on_each_member's_sign": {"agree": 4, "disagree": 0}, "on_each_pair's_order": {"agree": 5, "disagree": 0, "too_close_to_tell": 1}, "mean_difference": 0.725, "mean_absolute_difference_as_percent_of_the_mean_size": 0.7, "mean_absolute_difference_in_changes_between_members_as_percent_of_their_mean_size": 12.6}, "ωB97M-V in C-PCM against ωB97M-V": {"on_each_member's_sign": {"agree": 4, "disagree": 0}, "on_each_pair's_order": {"agree": 5, "disagree": 0, "too_close_to_tell": 1}, "mean_difference": 2.23, "mean_absolute_difference_as_percent_of_the_mean_size": 1.6, "mean_absolute_difference_in_changes_between_members_as_percent_of_their_mean_size": 21.8}, "CCSD(T) against ωB97M-V": {"on_each_member's_sign": {"agree": 3, "disagree": 0}, "on_each_pair's_order": {"agree": 3, "disagree": 0}, "mean_difference": -8.67, "mean_absolute_difference_as_percent_of_the_mean_size": 2.4, "mean_absolute_difference_in_changes_between_members_as_percent_of_their_mean_size": 15.3}}}]}